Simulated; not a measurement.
{"material": "W(110) on TaB(101) (CrB structure)", "family": "metal films on borides", "design": {"metal": "W(110)", "substrate": "TaB(101)"}, "interface": "W(110) on TaB(101) (CrB structure)", "metal_structure": "bcc", "model": "A clean film on a clean face, at 0 K. It is strained to a common cell with at least six of its atoms to a layer, and never to a smaller one or a multiple of that, even where the two lattices match, so it usually meets the face at many different sites. The work of adhesion is the work to part them, or twice the metal's surface energy if that is less. The contact angle follows from it by the Young–Dupré equation.", "method": "r²SCAN+rVV10 with PAW at 450 eV, in the DFT code. The learned potential PET-MAD searched for the face's reconstruction and the film's placing, and DFT relaxed the lowest that it found, with the ceramic's lower half held and the film's outer layers rigid. There is no dipole correction. Each material's crystal and surface energy, and an insulator's band edges, were calculated once beforehand, and aren't among this design's timed runs.", "check_against_measurements": {"summary": "The work of adhesion was compared with published wetting, mostly read at second hand (Samsonov 1973, Passerone 2006 and 2007, and others). Nearly all is of liquid drops, whose works were divided by 0.78, the median ratio of the liquids' measured tensions to the calculated surface energies. On 18 pairs, changes were 1.21 J/m² off, against 1.36 for predicting none. All 18 were calculated to wet fully, though 13 were measured at over 90°, perhaps on oxidised faces. Each value is then twice the metal's surface energy, whatever the substrate. With one disputed pair, Cu on TiB₂, the method is no better than predicting no change. The height is unchecked. Those pairs are all on TiB₂, ZrB₂ and HfB₂, so the other borides are unchecked, as are films of Sb, Bi and compounds.", "properties": {"work of adhesion": {"bar": "missed, with an error in a change of 1.21 J/m² where at most 0.45 was allowed, and 55% of signs right where 80% were needed", "least_change_taken_as_resolved": "1.3 J/m²"}}}, "known_limit": "The work to part is the strained film's, while the metal's surface energy is the unstrained one. The contact angle, the cap on the work of adhesion and any interface energy therefore mix the two, and may be biased where the strain changes the film's area by over 5%, as it does in this cell. The size of that bias wasn't calculated.", "work_of_adhesion_J_per_m2": 4.75, "work_to_part_J_per_m2": 4.75, "work_to_part_before_sides_relax_J_per_m2": 6.15, "work_to_part_by_PET_MAD_J_per_m2": 4.4, "given_back_as_sides_relax_J_per_m2": {"film": 1.11, "ceramic": 0.29}, "contact_angle_degrees": 78, "metal_surface_energy_J_per_m2": 3.91, "ceramic_surface_energy_mean_of_both_faces_J_per_m2": 3.74, "first_layer_above_highest_ceramic_atom_angstrom": 1.84, "first_layer_to_nearest_ceramic_atom": {"W–Ta": {"least_angstrom": 2.53, "mean_angstrom": 2.85, "film_atoms": 12, "film_atoms_near_the_least": 6, "near_means_within_angstrom": 0.35}, "W–B": {"least_angstrom": 2.25, "mean_angstrom": 2.61, "film_atoms": 12, "film_atoms_near_the_least": 7, "near_means_within_angstrom": 0.35}}, "in_the_top_angstrom_of_a_cell_of_the_bare_face": "4 B and 2 Ta", "area_angstrom2": 78.7, "film_principal_strains": [-0.0308, -0.0421], "angle_as_laid_between_film_shortest_in_plane_bond_and_face_shortest_repeat_degrees": 55.1, "k_mesh": [3, 3, 1], "crystals": ["TaB is indexed in Cmcm, with a = 3.272 Å, b = 8.666 Å, c = 3.150 Å, as DFT relaxed it. It started from the Crystallography Open Database's entry 2310099, which PET-MAD relaxed first."], "structure_relaxed_by_PET_MAD": {"cell_angstrom": [[0.0, 8.666, 0.0], [-9.084, 0.0, 0.0], [0.0, 0.0, 27.784]], "elements": ["Ta", "Ta", "Ta", "Ta", "B", "B", "B", "B", "Ta", "Ta", "Ta", "Ta", "B", "B", "B", "B", "Ta", "Ta", "B", "B", "Ta", "Ta", "B", "B", "Ta", "Ta", "Ta", "Ta", "B", "B", "B", "B", "Ta", "Ta", "Ta", "Ta", "B", "B", "B", "B", "Ta", "Ta", "Ta", "Ta", "B", "B", "B", "B", "Ta", "Ta", "Ta", "Ta", "B", "B", "B", "B", "Ta", "Ta", "Ta", "Ta", "B", "B", "B", "B", "W", "W", "W", "W", "W", "W", "W", "W", "W", "W", "W", "W", "W", "W", "W", "W", "W", "W", "W", "W", "W", "W", "W", "W", "W", "W", "W", "W", "W", "W", "W", "W", "W", "W", "W", "W", "W", "W", "W", "W", "W", "W", "W", "W", "W", "W", "W", "W"], "positions_angstrom": [[-3.892, 5.607, 5.518], [-8.434, 5.607, 5.518], [-1.621, 7.39, 5.521], [-6.163, 7.39, 5.521], [-3.872, 8.063, 5.5], [-8.414, 8.063, 5.5], [-1.601, 4.934, 5.5], [-6.143, 4.934, 5.5], [-2.706, 1.223, 6.586], [-7.248, 1.223, 6.586], [-0.435, 3.11, 6.587], [-4.977, 3.11, 6.587], [-2.694, 3.743, 6.371], [-7.236, 3.743, 6.371], [-0.422, 0.589, 6.371], [-4.965, 0.589, 6.371], [-3.816, 7.393, 7.738], [-8.359, 7.393, 7.738], [-3.822, 4.866, 7.72], [-8.364, 4.866, 7.72], [-1.546, 5.606, 7.738], [-6.088, 5.606, 7.738], [-1.551, 8.133, 7.721], [-6.093, 8.133, 7.721], [-0.374, 1.262, 8.835], [-4.916, 1.262, 8.835], [-2.645, 3.072, 8.835], [-7.187, 3.072, 8.835], [-0.374, 3.812, 8.835], [-4.916, 3.812, 8.835], [-2.645, 0.522, 8.835], [-7.187, 0.522, 8.835], [-3.765, 5.607, 9.996], [-8.295, 5.598, 10.016], [-1.482, 7.399, 10.013], [-6.03, 7.403, 10.007], [-3.752, 8.115, 10.021], [-8.292, 8.136, 10.001], [-1.48, 4.874, 9.992], [-6.03, 4.872, 10.024], [-2.57, 1.22, 11.098], [-7.098, 1.246, 11.136], [-0.295, 3.095, 11.082], [-4.837, 3.105, 11.118], [-2.569, 3.848, 11.051], [-7.105, 3.84, 11.125], [-0.288, 0.492, 11.078], [-4.831, 0.473, 11.086], [-1.406, 5.601, 12.302], [-5.99, 5.634, 12.348], [-3.681, 7.316, 12.407], [-8.205, 7.431, 12.321], [-1.392, 8.094, 12.333], [-5.93, 8.15, 12.292], [-3.653, 4.871, 12.239], [-8.224, 4.88, 12.346], [-0.281, 1.313, 13.236], [-4.684, 1.25, 13.266], [-2.506, 3.085, 13.233], [-7.02, 3.031, 13.372], [-0.217, 3.784, 13.292], [-4.67, 3.934, 13.385], [-2.449, 0.466, 13.354], [-6.979, 0.604, 13.471], [-10.13, 7.619, 14.698], [-9.918, 11.992, 15.462], [-11.5, 9.861, 15.482], [-13.022, 7.718, 15.352], [-11.525, 14.133, 15.26], [-13.096, 11.968, 15.504], [-14.702, 9.863, 15.63], [-16.082, 7.631, 15.187], [-14.502, 14.153, 15.24], [-16.103, 12.144, 15.868], [-8.419, 9.83, 15.625], [-8.431, 14.14, 14.638], [-8.522, 7.641, 17.606], [-8.541, 12.008, 17.88], [-10.032, 9.826, 17.794], [-11.512, 7.661, 17.649], [-10.014, 14.193, 17.584], [-11.527, 12.022, 17.747], [-13.037, 9.821, 17.789], [-14.561, 7.645, 17.697], [-13.034, 14.192, 17.685], [-14.524, 12.024, 17.859], [-16.082, 9.812, 17.848], [-16.094, 14.225, 17.698], [-10.018, 7.672, 20.048], [-10.018, 12.005, 20.048], [-11.532, 9.838, 20.048], [-13.046, 7.672, 20.048], [-11.532, 14.171, 20.048], [-13.046, 12.005, 20.048], [-14.56, 9.838, 20.048], [-16.074, 7.672, 20.048], [-14.56, 14.171, 20.048], [-16.074, 12.005, 20.048], [-8.504, 9.838, 20.048], [-8.504, 14.171, 20.048], [-8.504, 7.672, 22.284], [-8.504, 12.005, 22.284], [-10.018, 9.838, 22.284], [-11.532, 7.672, 22.284], [-10.018, 14.171, 22.284], [-11.532, 12.005, 22.284], [-13.046, 9.838, 22.284], [-14.56, 7.672, 22.284], [-13.046, 14.171, 22.284], [-14.56, 12.005, 22.284], [-16.074, 9.838, 22.284], [-16.074, 14.171, 22.284]]}, "structure_relaxed_by_DFT": {"cell_angstrom": [[0.0, 8.666, 0.0], [-9.084, 0.0, 0.0], [0.0, 0.0, 27.784]], "elements": ["Ta", "Ta", "Ta", "Ta", "B", "B", "B", "B", "Ta", "Ta", "Ta", "Ta", "B", "B", "B", "B", "Ta", "Ta", "B", "B", "Ta", "Ta", "B", "B", "Ta", "Ta", "Ta", "Ta", "B", "B", "B", "B", "Ta", "Ta", "Ta", "Ta", "B", "B", "B", "B", "Ta", "Ta", "Ta", "Ta", "B", "B", "B", "B", "Ta", "Ta", "Ta", "Ta", "B", "B", "B", "B", "Ta", "Ta", "Ta", "Ta", "B", "B", "B", "B", "W", "W", "W", "W", "W", "W", "W", "W", "W", "W", "W", "W", "W", "W", "W", "W", "W", "W", "W", "W", "W", "W", "W", "W", "W", "W", "W", "W", "W", "W", "W", "W", "W", "W", "W", "W", "W", "W", "W", "W", "W", "W", "W", "W", "W", "W", "W", "W"], "positions_angstrom": [[-3.892, 5.607, 5.518], [-8.434, 5.607, 5.518], [-1.621, 7.39, 5.521], [-6.163, 7.39, 5.521], [-3.872, 8.063, 5.5], [-8.414, 8.063, 5.5], [-1.601, 4.934, 5.5], [-6.143, 4.934, 5.5], [-2.706, 1.223, 6.586], [-7.248, 1.223, 6.586], [-0.435, 3.11, 6.587], [-4.977, 3.11, 6.587], [-2.694, 3.743, 6.371], [-7.236, 3.743, 6.371], [-0.422, 0.589, 6.371], [-4.965, 0.589, 6.371], [-3.816, 7.393, 7.738], [-8.359, 7.393, 7.738], [-3.822, 4.866, 7.72], [-8.364, 4.866, 7.72], [-1.546, 5.606, 7.738], [-6.088, 5.606, 7.738], [-1.551, 8.133, 7.721], [-6.093, 8.133, 7.721], [-0.374, 1.262, 8.835], [-4.916, 1.262, 8.835], [-2.645, 3.072, 8.835], [-7.187, 3.072, 8.835], [-0.374, 3.812, 8.835], [-4.916, 3.812, 8.835], [-2.645, 0.522, 8.835], [-7.187, 0.522, 8.835], [-3.762, 5.603, 9.993], [-8.299, 5.599, 10.012], [-1.483, 7.403, 10.013], [-6.026, 7.402, 10.011], [-3.755, 8.117, 10.03], [-8.288, 8.134, 10.004], [-1.481, 4.871, 9.994], [-6.027, 4.872, 10.026], [-2.565, 1.23, 11.092], [-7.092, 1.254, 11.121], [-0.29, 3.088, 11.07], [-4.833, 3.088, 11.101], [-2.561, 3.848, 11.052], [-7.092, 3.836, 11.115], [-0.271, 0.502, 11.067], [-4.822, 0.481, 11.09], [-1.396, 5.6, 12.29], [-5.978, 5.62, 12.324], [-3.683, 7.324, 12.394], [-8.207, 7.423, 12.308], [-1.394, 8.081, 12.332], [-5.936, 8.153, 12.316], [-3.652, 4.867, 12.247], [-8.221, 4.872, 12.325], [-0.286, 1.304, 13.229], [-4.673, 1.252, 13.273], [-2.498, 3.086, 13.237], [-7.014, 3.028, 13.355], [-0.218, 3.779, 13.272], [-4.686, 3.896, 13.376], [-2.46, 0.452, 13.366], [-6.984, 0.617, 13.475], [-10.126, 7.609, 14.639], [-9.879, 12.015, 15.436], [-11.477, 9.883, 15.485], [-12.992, 7.718, 15.316], [-11.481, 14.167, 15.285], [-13.092, 11.991, 15.514], [-14.696, 9.869, 15.646], [-16.087, 7.638, 15.174], [-14.5, 14.184, 15.217], [-16.109, 12.167, 15.845], [-8.405, 9.834, 15.62], [-8.4, 14.154, 14.576], [-8.494, 7.665, 17.59], [-8.522, 12.028, 17.85], [-10.007, 9.843, 17.771], [-11.482, 7.675, 17.614], [-9.987, 14.213, 17.566], [-11.508, 12.034, 17.736], [-13.02, 9.834, 17.768], [-14.536, 7.657, 17.667], [-13.017, 14.217, 17.671], [-14.509, 12.043, 17.826], [-16.063, 9.844, 17.837], [-16.07, 14.248, 17.677], [-9.997, 7.689, 20.034], [-9.997, 12.022, 20.034], [-11.511, 9.855, 20.034], [-13.025, 7.689, 20.034], [-11.511, 14.188, 20.034], [-13.025, 12.022, 20.034], [-14.539, 9.855, 20.034], [-16.053, 7.689, 20.034], [-14.539, 14.188, 20.034], [-16.053, 12.022, 20.034], [-8.483, 9.855, 20.034], [-8.483, 14.188, 20.034], [-8.483, 7.689, 22.27], [-8.483, 12.022, 22.27], [-9.997, 9.855, 22.27], [-11.511, 7.689, 22.27], [-9.997, 14.188, 22.27], [-11.511, 12.022, 22.27], [-13.025, 9.855, 22.27], [-14.539, 7.689, 22.27], [-13.025, 14.188, 22.27], [-14.539, 12.022, 22.27], [-16.053, 9.855, 22.27], [-16.053, 14.188, 22.27]]}, "run_times": ["search of a film's placings with PET-MAD (112 atoms): 113 s on 16 vCPUs (AMD EPYC).", "r²SCAN+rVV10 relaxation of a slab, 5 runs (48 to 112 atoms): 33 to 326 s each on 16 vCPUs (AMD EPYC, Intel Xeon)."]}